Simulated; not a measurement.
{"series": "O going under NiSi(010)", "what_changes": "the coverage", "about": "These values are gathered from the members' own records, and the series may have further members that aren't given here. A pair of members is compared in the methods that have both. The methods disagree on it if two put it in opposite orders, each by more than any stated margin, and it's otherwise too close to tell if one is within that margin. Signs are counted likewise. A percentage is null where the mean size is within the margin. Agreement between methods doesn't show that they're right.", "quantities": [{"quantity": "the shallow state's energy over that on the face, in eV", "methods_and_checks": ["Plane-wave PAW DFT in VASP 6.6.1, with its usual datasets at 450 eV. rev-vdW-DF2 made the structures, from the proposals of the learned potential PET-MAD. RPBE, BEEF-vdW and r²SCAN+rVV10 are single points on those, with all lengths scaled to each one's own lattice. The face is an ideal one, in a small cell with no other defect, and energies are electronic unless they say otherwise. The shallow zone is the first 2 to 3 Å under the face, and the deep one the next as many. The values are for one atom going under, while any others stay on the face. Our check against measurements, mostly quoted ones, had only lone atoms in pure metals, with no halogen and only two on a lattice site. It added the interstitials' zero-point energies. For the deepest H's energy against the enthalpy of solution in the bulk, in 14 cases (H), rev-vdW-DF2 was off by a mean 0.11 eV (24% of their mean size), and by 21% in the changes between them, which met our mark. The first figure is 42% in RPBE, 52% in BEEF-vdW and 23% in r²SCAN+rVV10. For the face's state against the deepest, beside the enthalpy of segregation, in 15 cases (C, S, Si and H), rev-vdW-DF2 was off by a mean 0.29 eV (23% of their mean size), and by 56% in the changes between them, which missed our mark. The first figure is 25% in RPBE, 25% in BEEF-vdW and 30% in r²SCAN+rVV10. Those on a lattice site were off by 0.70 eV (50%) and 0.75 eV (79%), against measurements that we had marked beforehand as weak. For the barriers against measured ones, most of which are of diffusion in the bulk and were set beside the inner hop's, in 15 cases (C, H, N and O), rev-vdW-DF2 was off by a mean 0.24 eV (18% of their mean size), and by 34% in the changes between them, which missed our mark. The first figure is 17% in RPBE, 19% in BEEF-vdW and 19% in r²SCAN+rVV10."], "members": [{"member": "1.7 on each nm²", "note": "The deep state isn't the lowest that was found. A structure with one of the film's atoms moved by over 1.5 Å lies 0.13 eV lower, in rev-vdW-DF2 on the structures' mesh, and such structures weren't sought for themselves. The top before the shallow state has a whole plane of the film shifted sideways by 0.3 Å, so its energy may depend on the slab's size. The top before the shallow state isn't on PET-MAD's lowest route, which gave none in DFT, so it may be too high. The search hadn't ended after 170 DFT calculations. The top before the shallow state is mainly a motion of other atoms than the one that goes in, so its prefactors are rough. The top before the deep state is mainly a motion of other atoms than the one that goes in, so its prefactors are rough.", "rev-vdW-DF2": 2.85, "RPBE": 2.97, "BEEF-vdW": 2.88, "r²SCAN+rVV10": 3.11}, {"member": "5.2 on each nm²", "note": "The shallow state has a whole plane of the film shifted sideways by 0.3 Å, so its energy may depend on the slab's size. The shallow state isn't the lowest that was found. A structure with one of the film's atoms moved by over 1.5 Å lies 0.16 eV lower, in rev-vdW-DF2 on the structures' mesh, and such structures weren't sought for themselves. The deep state isn't the lowest that was found. A structure with one of the film's atoms moved by over 1.5 Å lies 0.29 eV lower, in rev-vdW-DF2 on the structures' mesh, and such structures weren't sought for themselves. The top before the shallow state may be too high, as another route couldn't be settled in DFT. Its proposed saddle didn't converge. The top before the deep state has a whole plane of the film shifted sideways by 0.3 Å, so its energy may depend on the slab's size. The top before the deep state is mainly a motion of other atoms than the one that goes in, so its prefactors are rough.", "rev-vdW-DF2": 1.81, "RPBE": 2.01, "BEEF-vdW": 1.9, "r²SCAN+rVV10": 2.01}, {"member": "10.4 on each nm²", "note": "The shallow state has a whole plane of the film shifted sideways by 0.3 Å, so its energy may depend on the slab's size. The shallow state isn't the lowest that was found. A structure with a further guest on another site lies 0.24 eV lower, in rev-vdW-DF2 on the structures' mesh, and such structures weren't sought for themselves. The top before the shallow state has a whole plane of the film shifted sideways by 0.3 Å, so its energy may depend on the slab's size."}]}, {"quantity": "the deep state's energy over that on the face, in eV", "methods_and_checks": ["Plane-wave PAW DFT in VASP 6.6.1, with its usual datasets at 450 eV. rev-vdW-DF2 made the structures, from the proposals of the learned potential PET-MAD. RPBE, BEEF-vdW and r²SCAN+rVV10 are single points on those, with all lengths scaled to each one's own lattice. The face is an ideal one, in a small cell with no other defect, and energies are electronic unless they say otherwise. The shallow zone is the first 2 to 3 Å under the face, and the deep one the next as many. The values are for one atom going under, while any others stay on the face. Our check against measurements, mostly quoted ones, had only lone atoms in pure metals, with no halogen and only two on a lattice site. It added the interstitials' zero-point energies. For the deepest H's energy against the enthalpy of solution in the bulk, in 14 cases (H), rev-vdW-DF2 was off by a mean 0.11 eV (24% of their mean size), and by 21% in the changes between them, which met our mark. The first figure is 42% in RPBE, 52% in BEEF-vdW and 23% in r²SCAN+rVV10. For the face's state against the deepest, beside the enthalpy of segregation, in 15 cases (C, S, Si and H), rev-vdW-DF2 was off by a mean 0.29 eV (23% of their mean size), and by 56% in the changes between them, which missed our mark. The first figure is 25% in RPBE, 25% in BEEF-vdW and 30% in r²SCAN+rVV10. Those on a lattice site were off by 0.70 eV (50%) and 0.75 eV (79%), against measurements that we had marked beforehand as weak. For the barriers against measured ones, most of which are of diffusion in the bulk and were set beside the inner hop's, in 15 cases (C, H, N and O), rev-vdW-DF2 was off by a mean 0.24 eV (18% of their mean size), and by 34% in the changes between them, which missed our mark. The first figure is 17% in RPBE, 19% in BEEF-vdW and 19% in r²SCAN+rVV10."], "members": [{"member": "1.7 on each nm²", "note": "The deep state isn't the lowest that was found. A structure with one of the film's atoms moved by over 1.5 Å lies 0.13 eV lower, in rev-vdW-DF2 on the structures' mesh, and such structures weren't sought for themselves. The top before the shallow state has a whole plane of the film shifted sideways by 0.3 Å, so its energy may depend on the slab's size. The top before the shallow state isn't on PET-MAD's lowest route, which gave none in DFT, so it may be too high. The search hadn't ended after 170 DFT calculations. The top before the shallow state is mainly a motion of other atoms than the one that goes in, so its prefactors are rough. The top before the deep state is mainly a motion of other atoms than the one that goes in, so its prefactors are rough.", "rev-vdW-DF2": 3.3, "RPBE": 3.47, "BEEF-vdW": 3.44}, {"member": "5.2 on each nm²", "note": "The shallow state has a whole plane of the film shifted sideways by 0.3 Å, so its energy may depend on the slab's size. The shallow state isn't the lowest that was found. A structure with one of the film's atoms moved by over 1.5 Å lies 0.16 eV lower, in rev-vdW-DF2 on the structures' mesh, and such structures weren't sought for themselves. The deep state isn't the lowest that was found. A structure with one of the film's atoms moved by over 1.5 Å lies 0.29 eV lower, in rev-vdW-DF2 on the structures' mesh, and such structures weren't sought for themselves. The top before the shallow state may be too high, as another route couldn't be settled in DFT. Its proposed saddle didn't converge. The top before the deep state has a whole plane of the film shifted sideways by 0.3 Å, so its energy may depend on the slab's size. The top before the deep state is mainly a motion of other atoms than the one that goes in, so its prefactors are rough.", "rev-vdW-DF2": 3.07, "RPBE": 3.18, "BEEF-vdW": 3.17, "r²SCAN+rVV10": 3.29}, {"member": "10.4 on each nm²", "note": "The shallow state has a whole plane of the film shifted sideways by 0.3 Å, so its energy may depend on the slab's size. The shallow state isn't the lowest that was found. A structure with a further guest on another site lies 0.24 eV lower, in rev-vdW-DF2 on the structures' mesh, and such structures weren't sought for themselves. The top before the shallow state has a whole plane of the film shifted sideways by 0.3 Å, so its energy may depend on the slab's size.", "rev-vdW-DF2": 3.05, "RPBE": 3.15, "BEEF-vdW": 3.21, "r²SCAN+rVV10": 3.27}]}, {"quantity": "the barrier from the face to the shallow state, in eV", "methods_and_checks": ["Plane-wave PAW DFT in VASP 6.6.1, with its usual datasets at 450 eV. rev-vdW-DF2 made the structures, from the proposals of the learned potential PET-MAD. RPBE, BEEF-vdW and r²SCAN+rVV10 are single points on those, with all lengths scaled to each one's own lattice. The face is an ideal one, in a small cell with no other defect, and energies are electronic unless they say otherwise. The shallow zone is the first 2 to 3 Å under the face, and the deep one the next as many. The values are for one atom going under, while any others stay on the face. Our check against measurements, mostly quoted ones, had only lone atoms in pure metals, with no halogen and only two on a lattice site. It added the interstitials' zero-point energies. For the deepest H's energy against the enthalpy of solution in the bulk, in 14 cases (H), rev-vdW-DF2 was off by a mean 0.11 eV (24% of their mean size), and by 21% in the changes between them, which met our mark. The first figure is 42% in RPBE, 52% in BEEF-vdW and 23% in r²SCAN+rVV10. For the face's state against the deepest, beside the enthalpy of segregation, in 15 cases (C, S, Si and H), rev-vdW-DF2 was off by a mean 0.29 eV (23% of their mean size), and by 56% in the changes between them, which missed our mark. The first figure is 25% in RPBE, 25% in BEEF-vdW and 30% in r²SCAN+rVV10. Those on a lattice site were off by 0.70 eV (50%) and 0.75 eV (79%), against measurements that we had marked beforehand as weak. For the barriers against measured ones, most of which are of diffusion in the bulk and were set beside the inner hop's, in 15 cases (C, H, N and O), rev-vdW-DF2 was off by a mean 0.24 eV (18% of their mean size), and by 34% in the changes between them, which missed our mark. The first figure is 17% in RPBE, 19% in BEEF-vdW and 19% in r²SCAN+rVV10."], "members": [{"member": "1.7 on each nm²", "note": "The deep state isn't the lowest that was found. A structure with one of the film's atoms moved by over 1.5 Å lies 0.13 eV lower, in rev-vdW-DF2 on the structures' mesh, and such structures weren't sought for themselves. The top before the shallow state has a whole plane of the film shifted sideways by 0.3 Å, so its energy may depend on the slab's size. The top before the shallow state isn't on PET-MAD's lowest route, which gave none in DFT, so it may be too high. The search hadn't ended after 170 DFT calculations. The top before the shallow state is mainly a motion of other atoms than the one that goes in, so its prefactors are rough. The top before the deep state is mainly a motion of other atoms than the one that goes in, so its prefactors are rough."}, {"member": "5.2 on each nm²", "note": "The shallow state has a whole plane of the film shifted sideways by 0.3 Å, so its energy may depend on the slab's size. The shallow state isn't the lowest that was found. A structure with one of the film's atoms moved by over 1.5 Å lies 0.16 eV lower, in rev-vdW-DF2 on the structures' mesh, and such structures weren't sought for themselves. The deep state isn't the lowest that was found. A structure with one of the film's atoms moved by over 1.5 Å lies 0.29 eV lower, in rev-vdW-DF2 on the structures' mesh, and such structures weren't sought for themselves. The top before the shallow state may be too high, as another route couldn't be settled in DFT. Its proposed saddle didn't converge. The top before the deep state has a whole plane of the film shifted sideways by 0.3 Å, so its energy may depend on the slab's size. The top before the deep state is mainly a motion of other atoms than the one that goes in, so its prefactors are rough.", "rev-vdW-DF2": 2.18, "RPBE": 2.35, "BEEF-vdW": 2.23, "r²SCAN+rVV10": 2.4}, {"member": "10.4 on each nm²", "note": "The shallow state has a whole plane of the film shifted sideways by 0.3 Å, so its energy may depend on the slab's size. The shallow state isn't the lowest that was found. A structure with a further guest on another site lies 0.24 eV lower, in rev-vdW-DF2 on the structures' mesh, and such structures weren't sought for themselves. The top before the shallow state has a whole plane of the film shifted sideways by 0.3 Å, so its energy may depend on the slab's size.", "rev-vdW-DF2": 2.44, "RPBE": 2.5, "BEEF-vdW": 2.46, "r²SCAN+rVV10": 2.61}]}, {"quantity": "the barrier from the shallow state to the deep state, in eV", "methods_and_checks": ["Plane-wave PAW DFT in VASP 6.6.1, with its usual datasets at 450 eV. rev-vdW-DF2 made the structures, from the proposals of the learned potential PET-MAD. RPBE, BEEF-vdW and r²SCAN+rVV10 are single points on those, with all lengths scaled to each one's own lattice. The face is an ideal one, in a small cell with no other defect, and energies are electronic unless they say otherwise. The shallow zone is the first 2 to 3 Å under the face, and the deep one the next as many. The values are for one atom going under, while any others stay on the face. Our check against measurements, mostly quoted ones, had only lone atoms in pure metals, with no halogen and only two on a lattice site. It added the interstitials' zero-point energies. For the deepest H's energy against the enthalpy of solution in the bulk, in 14 cases (H), rev-vdW-DF2 was off by a mean 0.11 eV (24% of their mean size), and by 21% in the changes between them, which met our mark. The first figure is 42% in RPBE, 52% in BEEF-vdW and 23% in r²SCAN+rVV10. For the face's state against the deepest, beside the enthalpy of segregation, in 15 cases (C, S, Si and H), rev-vdW-DF2 was off by a mean 0.29 eV (23% of their mean size), and by 56% in the changes between them, which missed our mark. The first figure is 25% in RPBE, 25% in BEEF-vdW and 30% in r²SCAN+rVV10. Those on a lattice site were off by 0.70 eV (50%) and 0.75 eV (79%), against measurements that we had marked beforehand as weak. For the barriers against measured ones, most of which are of diffusion in the bulk and were set beside the inner hop's, in 15 cases (C, H, N and O), rev-vdW-DF2 was off by a mean 0.24 eV (18% of their mean size), and by 34% in the changes between them, which missed our mark. The first figure is 17% in RPBE, 19% in BEEF-vdW and 19% in r²SCAN+rVV10."], "members": [{"member": "1.7 on each nm²", "note": "The deep state isn't the lowest that was found. A structure with one of the film's atoms moved by over 1.5 Å lies 0.13 eV lower, in rev-vdW-DF2 on the structures' mesh, and such structures weren't sought for themselves. The top before the shallow state has a whole plane of the film shifted sideways by 0.3 Å, so its energy may depend on the slab's size. The top before the shallow state isn't on PET-MAD's lowest route, which gave none in DFT, so it may be too high. The search hadn't ended after 170 DFT calculations. The top before the shallow state is mainly a motion of other atoms than the one that goes in, so its prefactors are rough. The top before the deep state is mainly a motion of other atoms than the one that goes in, so its prefactors are rough.", "rev-vdW-DF2": 0.67, "RPBE": 0.6, "BEEF-vdW": 0.66, "r²SCAN+rVV10": 0.59}, {"member": "10.4 on each nm²", "note": "The shallow state has a whole plane of the film shifted sideways by 0.3 Å, so its energy may depend on the slab's size. The shallow state isn't the lowest that was found. A structure with a further guest on another site lies 0.24 eV lower, in rev-vdW-DF2 on the structures' mesh, and such structures weren't sought for themselves. The top before the shallow state has a whole plane of the film shifted sideways by 0.3 Å, so its energy may depend on the slab's size.", "rev-vdW-DF2": 2.0, "RPBE": 1.95, "BEEF-vdW": 2.12, "r²SCAN+rVV10": 2.24}], "agreement": {"margin": 0.05, "all methods": {"on_each_member's_sign": {"agree": 2, "disagree": 0}, "on_each_pair's_order": {"agree": 1, "disagree": 0}}, "RPBE against rev-vdW-DF2": {"on_each_member's_sign": {"agree": 2, "disagree": 0}, "on_each_pair's_order": {"agree": 1, "disagree": 0}, "mean_difference": -0.06, "mean_absolute_difference_as_percent_of_the_mean_size": 4.5, "mean_absolute_difference_in_changes_between_members_as_percent_of_their_mean_size": 1.5}, "BEEF-vdW against rev-vdW-DF2": {"on_each_member's_sign": {"agree": 2, "disagree": 0}, "on_each_pair's_order": {"agree": 1, "disagree": 0}, "mean_difference": 0.055, "mean_absolute_difference_as_percent_of_the_mean_size": 4.9, "mean_absolute_difference_in_changes_between_members_as_percent_of_their_mean_size": 9.8}, "r²SCAN+rVV10 against rev-vdW-DF2": {"on_each_member's_sign": {"agree": 2, "disagree": 0}, "on_each_pair's_order": {"agree": 1, "disagree": 0}, "mean_difference": 0.08, "mean_absolute_difference_as_percent_of_the_mean_size": 12.0, "mean_absolute_difference_in_changes_between_members_as_percent_of_their_mean_size": 24.1}}}]}